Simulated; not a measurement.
{"formula": "PdAu2Bi", "space_group": "Pmmn", "property": "Mössbauer parameters", "of": {"nucleus": "197Au"}, "method": {"name": "r²SCAN", "program": "dft", "known_error": "Those of linear gold(I) were 11 to 38% too small, and those of square-planar gold(III) up to 1.9 mm/s off, most of all where the measured one is near zero."}, "notes": ["Spin–orbit coupling is left out, which can move the gradients at and beside Au and Bi. In our tests it moved some heavy elements' by next to nothing, and Bi's in Bi₂Se₃ by over half."], "values": {"sites": {"Au": {"isomer_shift_mm_per_s": null, "quadrupole_splitting_mm_per_s": 1.31, "Vzz_1e21_V_per_m2": 12.3, "asymmetry": 0.22, "Vzz_axis": "at 57° to its shortest bond (to Au)"}}}, "structure": {"origin_choice": 2, "cell": {"a": 4.562, "b": 5.69, "c": 6.102}, "sites": [["Pd", "2a", 0.25, 0.25, 0.2219], ["Au", "4e", 0.25, 0.0018, 0.636], ["Bi", "2b", 0.25, 0.75, 0.0926]], "relaxed_in": "r²SCAN", "starting_structure": "a calculated one from the Alexandria database"}, "ground_state": {"method": "r²SCAN", "program": "dft", "energy_above_hull_meV_per_atom": 61, "magnetic_order": "none"}, "notes_on_the_results": {"notes": ["The parameters are for atoms at rest. Velocities are for the γ ray of 77.3 keV. The splitting has the sign of eQVzz, for the ground level's tabulated quadrupole moment Q of +547 mb (Stone, IAEA, INDC(NDS)-0833, 2021).", "At Au the isomer shift comes out as +1.01 mm/s.", "By Löwdin's projections in the DFT code, Au's d orbitals hold 9.74 electrons, and dxy + dx²−y² − (dxz + dyz)/2 − dz² is −0.02, with z along the axis of Vzz. These counts move charge from anions to cations, so they compare only between sites with like neighbours, and to about 0.03 electron. A positive imbalance makes Vzz more positive, but uneven p orbitals, which aren't counted, often outweigh it.", "The isomer shift is against a source in Pt, from the density at the nucleus by a straight line that is fitted to the measured shifts of 12 sites. It misses those by nearly a fifth of their range, so the shift isn't given as a value."]}, "run_times": {"this_property": ["r²SCAN single point with electric field gradients (8 atoms, 2,520 k-points): 2.2 min on 4 vCPUs (Intel Xeon).", "r²SCAN single point with electric field gradients on a coarser k-mesh as a check (8 atoms, 1,120 k-points): 2.4 min on 4 vCPUs (Intel Xeon).", "r²SCAN single point (8 atoms, 588 k-points): 38 s on 4 vCPUs (AMD EPYC).", "Together these used 21 vCPU-minutes."]}}